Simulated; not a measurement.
{"formula": "La2Zn4Ge3Si", "space_group": "P-4m2", "property": "optical response and colour of a metal", "method": {"name": "r²SCAN", "program": "dft", "known_error": "In our tests on 21 metals, its reflectance near 633 nm missed the measured one by 4 percentage points in the median, but by 19 to 28 in copper, TiN and AuAl₂, and in an earlier test by 38 in VN."}, "notes": ["The spectrum is that of independent particles, without local fields or spin–orbit coupling. The free electrons' damping isn't calculated, but taken as 0.1 eV. The transitions between bands are smeared by 0.1 eV, and their lifetimes, which would smooth peaks and dips, are left out.", "A reflectance is a flat surface's at normal incidence, and the colour is that of its mirror reflection in daylight. They and ε are means over polarisations. The film is free-standing and has that mean ε, and the sunlight is AM1.5G. The sphere is far smaller than the wavelength, and a value for a range is a mean over photon energy.", "r²SCAN misplaces the f levels of La, so the transitions from or to them are unreliable.", "The lowest plasmon is taken as the first energy at which ε₁ rises through zero with an ε₂ under 2, or under 5 if that zero is sharp. The strongest peak of energy loss can lie far higher. Over 8 eV ε₁ often grazes zero, so the plasmon can be many eV wide, and another zero could have counted. Its energy hasn't been tested against measurement."], "structure": {"cell": {"a": 4.43, "c": 9.99}, "sites": [["La", "2g", 0, 0.5, 0.257], ["Zn", "1a", 0, 0, 0], ["Zn", "1b", 0.5, 0.5, 0], ["Zn", "2g", 0, 0.5, 0.6207], ["Ge", "1c", 0.5, 0.5, 0.5], ["Ge", "2g", 0, 0.5, 0.8661], ["Si", "1d", 0, 0, 0.5]], "relaxed_in": "r²SCAN", "starting_structure": "a calculated one from the Alexandria database"}, "values": {"unscreened_plasma_energy_of_free_electrons_eV": 4.56, "least_unscreened_plasma_energy_over_polarisations_eV": 1.6, "polarisation_of_plasmon_and_onset": "across c", "lowest_plasmon_eV": 14.23, "interband_onset_eV": null, "reflectance_percent": {"450 nm": 59, "550 nm": 58, "633 nm": 59, "650 nm": 59}, "permittivity_at_633_nm": {"ε1": 0.79, "ε2": 28}, "interband_ε2": {"0.5 eV": 35, "0.75 eV": 39, "1 eV": 36, "1.25 eV": 27, "1.5 eV": 30, "2 eV": 28, "3 eV": 19, "5 eV": 6.9}, "colour_CIELAB": {"L*": 81, "a*": 0, "b*": 0, "C*": 0}, "sunlight_absorbed_by_an_opaque_piece_percent": 39, "daylight_through_a_10_nm_film_percent": 17, "width_of_hyperbolic_range_eV": 0.28, "absorption_of_a_small_sphere_in_water_um2_per_um3": {"400 to 700 nm": 11, "700 to 1350 nm": 4.2}, "mean_interband_ε2_from_800_to_2500_nm": 33}, "ground_state": {"method": "r²SCAN", "program": "dft", "energy_above_hull_meV_per_atom": 45, "magnetic_order": "none"}, "notes_on_the_results": {"notes": ["The free electrons' plasma energy is 4.56 eV (5.5 across c and 1.6 along c). The plasmon is given for light polarised across c, where the crystal conducts best. With the transitions between bands, the lowest plasmon lies at 14.23 eV, where that polarisation's ε₁ rises through zero and ε₂, with the free electrons' part, is 0.35.", "For light polarised across c, the ε₂ of the transitions between bands is already over 1 at 0.3 eV, the lowest energy that is looked at, so no onset is given. A clear window, in which it stays under 1 just above the plasmon, is looked for only where the plasmon lies under 5 eV.", "At 633 nm, depending on the polarisation, it reflects 58% across c and 61% along c, a contrast of 3 points.", "The absorption of a small sphere of it in water has no strong, clear peak between 0.5 and 5 eV, but rises to 72 μm² per μm³ by 5 eV. The sphere's plasmon needs ε₁ near −3.5 and a small ε₂.", "From 0.33 eV to 0.61 eV the crystal is hyperbolic: ε₁ is negative for one polarisation and positive for another, and in both larger in size than ε₂. The loss matters least at 0.48 eV, where ε is −99 + 64i across c and 41 + 31i along c. Its lower end is set by the positive ε₁, and just beyond it ε is 32 + 33i along c. Its upper end is set by the negative ε₁, and just beyond it ε is −46 + 48i across c."]}, "run_times": {"this_property": ["r²SCAN single point with independent-particle optics (10 atoms, 294 k-points, 147-point k-mesh for the optics, 141 bands, k·p interpolation between the k-points): 1.7 min on 4 vCPUs (AMD EPYC)."]}}